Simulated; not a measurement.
{"formula": "Ba2NiCuZn6", "space_group": "Fm-3m", "property": "relaxed structure and formation energy", "method": {"name": "r²SCAN", "program": "dft", "known_error": "On alloys and other crystals with few anions or none in our tests, it missed measured formation enthalpies by 0.05 eV per atom and volumes by 1.5% on average. Its competing phases and elements may have used any of our builds. Put on one zero, their energies agreed within 0.13 meV per atom in nine of ten, but about one magnetic run in fifty ended in another state."}, "notes": ["A learned potential took the relaxation's first steps, and DFT finished it. No distortion of lower symmetry was looked for, except any that an order of spins or orbitals brings, so the crystal may be unstable against one.", "The hull is built from a list of measured and predicted phases of these elements, in the same method. Most of those were relaxed by a learned potential and then loosely by DFT, which in a few left the potential's cell as it was.", "In our tests the cohesive energies of 22 transition metals missed by 0.4 eV per atom on average, and a compound carries its elements' errors in proportion.", "The states at the Fermi level are averaged over about 0.1 eV.", "The formation energy is relative to bcc Ba, ferromagnetic fcc Ni, fcc Cu and hcp Zn.", "Our list of phases has no other structure of this formula, so none was compared."], "structure": {"cell": {"a": 9.504}, "sites": [["Ba", "8c", 0.25, 0.25, 0.25], ["Ni", "4a", 0, 0, 0], ["Cu", "4b", 0.5, 0.5, 0.5], ["Zn", "24e", 0.2464, 0, 0]], "relaxed_in": "r²SCAN", "before_relaxation": {"source": "a calculated one from the Alexandria database", "space_group": "Fm-3m", "cell": {"a": 9.639}, "sites": [["Ba", "8c", 0.25, 0.25, 0.25], ["Ni", "4a", 0, 0, 0], ["Cu", "4b", 0.5, 0.5, 0.5], ["Zn", "24e", 0.2466, 0, 0]]}}, "values": {"formation_energy_eV_per_atom": -0.15, "energy_above_hull_meV_per_atom": 76, "cohesive_energy_eV_per_atom": 2.29, "band_gap_eV": 0.0, "states_at_fermi_level_per_eV_per_atom": 0.57, "unenhanced_sommerfeld_coefficient_mJ_per_K2_per_mol_of_atoms": 1.34, "density_g_per_cm3": 6.11, "volume_Å3_per_atom": 21.46, "magnetic_order": "none", "dimensions_of_bonding": 3, "is_polar": false, "nearest_neighbours_Å": {"Ni–Zn": 2.34, "Cu–Zn": 2.41, "Ba–Zn": 3.36}, "neighbours": {"Ba": "12 Zn at 3.36 Å [cuboctahedron]", "Ni": "6 Zn at 2.34 Å [octahedron]", "Cu": "6 Zn at 2.41 Å [octahedron]", "Zn": "1 Ni at 2.34 Å, 1 Cu at 2.41 Å (Ni–Zn–Cu 180°), 8 Zn (4 at 3.31 and 4 at 3.41 Å) and 4 Ba at 3.36 Å"}, "lowest_mixture_of_other_formulas": [{"formula": "BaCuZn2", "space_group": "P2_1/m", "share_of_atoms": 0.4, "formation_energy_eV_per_atom": -0.194, "structure_is_from": "Alexandria"}, {"formula": "BaZn5", "space_group": "Cmcm", "share_of_atoms": 0.3, "formation_energy_eV_per_atom": -0.26, "structure_is_from": "the Materials Project"}, {"formula": "BaNi2Zn3", "space_group": "Cmcm", "share_of_atoms": 0.3, "formation_energy_eV_per_atom": -0.235, "structure_is_from": "OQMD"}], "energy_above_that_mixture_meV_per_atom": 76}, "notes_on_the_results": {"notes": ["No lower state came from starting with parallel or opposed spins."]}, "run_times": {"relaxation_and_ground_state": ["The learned potential PET-OMat, first guess at the structure, which DFT may not use (10 atoms): 7 s on 4 vCPUs (AMD EPYC).", "r²SCAN single point, 6 runs (10 atoms): from 9 s (6×6×6 k-mesh, light settings) to 18 s (6×6×6 k-mesh, spin-polarised, light settings) on 4 vCPUs (AMD EPYC), summing to 81 s.", "r²SCAN single point, 2 runs (20 atoms, 108 k-points, spin-polarised, light settings): 12 to 13 s each on 16 vCPUs (AMD EPYC).", "r²SCAN relaxation (10 atoms, 6×6×6 k-mesh, 5 steps): 14 s on 4 vCPUs (AMD EPYC).", "r²SCAN single point with band energies (10 atoms, 6×6×6 k-mesh, bands at 45 k-points): 17 s on 4 vCPUs (AMD EPYC).", "Together these used 15 vCPU-minutes."]}}